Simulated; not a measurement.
{"formula": "Ta2NbC2", "space_group": "C2/c", "property": "optical response and colour of a metal", "method": {"name": "r²SCAN", "program": "dft", "known_error": "In our tests on 21 metals, its reflectance near 633 nm missed the measured one by 4 percentage points in the median, but by 19 to 28 in copper, TiN and AuAl₂, and in an earlier test by 38 in VN."}, "notes": ["The spectrum is that of independent particles, without local fields or spin–orbit coupling. The free electrons' damping isn't calculated, but taken as 0.1 eV. The transitions between bands are smeared by 0.1 eV, and their lifetimes, which would smooth peaks and dips, are left out.", "A reflectance is a flat surface's at normal incidence, and the colour is that of its mirror reflection in daylight. They and ε are means over polarisations. The film is free-standing and has that mean ε, and the sunlight is AM1.5G. The sphere is far smaller than the wavelength, and a value for a range is a mean over photon energy.", "The lowest plasmon is taken as the first energy at which ε₁ rises through zero with an ε₂ under 2, or under 5 if that zero is sharp. The strongest peak of energy loss can lie far higher. Over 8 eV ε₁ often grazes zero, so the plasmon can be many eV wide, and another zero could have counted. Its energy hasn't been tested against measurement."], "structure": {"cell": {"a": 5.452, "b": 9.318, "c": 5.45, "beta": 110.62}, "sites": [["Ta", "4e", 0, 0.0746, 0.25], ["Ta", "4e", 0, 0.7489, 0.25], ["Nb", "4e", 0, 0.4236, 0.25], ["C", "8f", 0.2472, 0.0827, 1.0001]], "relaxed_in": "r²SCAN", "starting_structure": "a calculated one from the Alexandria database"}, "values": {"unscreened_plasma_energy_of_free_electrons_eV": 4.51, "least_unscreened_plasma_energy_over_polarisations_eV": 3.08, "polarisation_of_plasmon_and_onset": "in the direction in which the crystal conducts best", "lowest_plasmon_eV": 23.56, "interband_onset_eV": null, "reflectance_percent": {"450 nm": 49, "550 nm": 51, "633 nm": 52, "650 nm": 52}, "permittivity_at_633_nm": {"ε1": 5.4, "ε2": 22}, "interband_ε2": {"0.5 eV": 32, "0.75 eV": 26, "1 eV": 22, "1.25 eV": 21, "1.5 eV": 23, "2 eV": 22, "3 eV": 15, "5 eV": 12}, "colour_CIELAB": {"L*": 77, "a*": 0, "b*": 2, "C*": 2}, "sunlight_absorbed_by_an_opaque_piece_percent": 46, "daylight_through_a_10_nm_film_percent": 22, "width_of_hyperbolic_range_eV": 0.0, "absorption_of_a_small_sphere_in_water_um2_per_um3": {"400 to 700 nm": 12, "700 to 1350 nm": 4.9}, "mean_interband_ε2_from_800_to_2500_nm": 24}, "ground_state": {"method": "r²SCAN", "program": "dft", "energy_above_hull_meV_per_atom": 52, "magnetic_order": "none"}, "notes_on_the_results": {"notes": ["The free electrons' plasma energy is 4.51 eV (6.3 at 55° from a, 3.5 along b and 3.1 at 34° from c). The plasmon is given for light polarised in the direction in which the crystal conducts best. That polarisation's ε₁ first rises through zero at 1.70 eV, but with an ε₂ of 18 that is too damped to count as a plasmon. The lowest zero that is sharp, or has little loss, is the plasmon at 23.56 eV.", "For light polarised in the direction in which the crystal conducts best, the ε₂ of the transitions between bands is already over 1 at 0.3 eV, the lowest energy that is looked at, so no onset is given. A clear window, in which it stays under 1 just above the plasmon, is looked for only where the plasmon lies under 5 eV.", "At 633 nm, depending on the polarisation, the reflectance runs from 49 to 56%, a contrast of 6 points by the unrounded values.", "The absorption of a small sphere of it in water has no strong, clear peak between 0.5 and 5 eV, but rises to 43 μm² per μm³ by 5 eV. The sphere's plasmon needs ε₁ near −3.5 and a small ε₂.", "From 0.64 eV to 1.70 eV, ε₁ is negative for one polarisation and positive for another, and that is the widest of several such stretches. But to count as hyperbolic it has to be larger in size than ε₂ in both, and no such range is 0.05 eV wide. Within that stretch it comes nearest at 1.12 eV, where ε is −15 + 22i at 55° from a and 14 + 19i at 34° from c."]}, "run_times": {"this_property": ["r²SCAN single point with independent-particle optics (10 atoms, 8×8×8 k-mesh, 72 empty bands): 7.1 min on 16 vCPUs (AMD EPYC)."]}}